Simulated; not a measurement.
{"formula": "TiPt8", "space_group": "I4/mmm", "property": "dilute substitutional solute", "of": {"solute": "Sn"}, "method": {"name": "r²SCAN supercell, relaxed in a fixed cell and corrected for its strain", "program": "dft", "known_error": "In pure non-magnetic metals, plain r²SCAN missed 22 measured heats of solution by 0.13 eV on average and up to 0.5, 32 changes of volume by 0.6 Å³ and up to 3.8, with transition metals' the worst, and 18 bindings with a vacancy by 0.07 eV and up to 0.2, and all three heats at saturation were 0.3 to 0.7 eV too high; no compound was checked."}, "notes": ["One atom of Sn took the place of one of Ti or Pt in a supercell of 72 atoms that repeats every 11.4 Å, and the atoms were relaxed in the fixed cell. Each of three unlike sites was calculated.", "An element's sites are numbered in the order in which the structure lists them.", "The values leave out spin–orbit coupling."], "values": {"replaces": "Ti", "heat_of_solution_from_its_element_eV": -1.43, "chemical_potential_of_the_replaced_atom_for_that_heat_from_its_element_eV": -4.39, "heat_of_solution_at_saturation_eV": 0.14, "change_of_volume_Å3_per_solute_atom": 4.8}, "structure": {"cell": {"a": 8.354, "c": 3.908}, "sites": [["Ti", "2a", 0, 0, 0], ["Pt", "8h", 0.3382, 0.3382, 0], ["Pt", "8i", 0.329, 0, 0]], "relaxed_in": "r²SCAN", "starting_structure": "a measured one from the Crystallography Open Database"}, "ground_state": {"method": "r²SCAN", "program": "dft", "energy_above_hull_meV_per_atom": 0, "magnetic_order": "none"}, "notes_on_the_results": {"notes": ["Its heat of solution on Ti is −1.43 eV, counted from grey Sn (space group Fd-3m), so dissolving it gives off heat. That is for the growth of the host that favours the solute most, with a chemical potential, counted from the element at 0 K, of −4.39 eV for Ti, in equilibrium with elemental Pt. The heat would be −0.65 eV on Pt1 and −0.65 eV on Pt2, in the growth that favours each. So those differences needn't be site preferences. The Sn prefers the site of Ti to that of Pt1 by 0.92 eV where the host is grown poorest in Ti, and the site of Pt1 to that of Ti by 0.31 eV where it is poorest in Pt. At saturation the heat on Ti is 0.14 eV, with chemical potentials, counted from the elements at 0 K, of −1.57 eV for Sn and −4.39 eV for Ti, in equilibrium with elemental Pt and solid Pt₃Sn from the Materials Project. The higher the heat at saturation, the less dissolves. r²SCAN puts grey tin about 0.1 eV too low beside the metal, which raises a heat that is counted from it.", "With the Sn on Ti, relaxing moves the nearest atoms: 12 Pt by 0.04 Å outwards. The Sn stays on the site, and as nearest neighbours has 12 Pt at 2.78 Å. By the cell's stress and the host's bulk modulus, each atom of Sn would swell the crystal by 4.8 Å³, or 32% of a mean atom's volume. For the fixed cell's strain, 0.01 eV has been taken off its energy there. This state has no moments, and no run started with one on the solute.", "On Pt1 the Sn would change the volume by +4.9 Å³, and has 10 Pt at 2.76 Å and 2 Ti at 2.99 Å. On Pt2 it would change the volume by +4.9 Å³, and has 11 Pt at 2.77 to 2.87 Å and 1 Ti at 2.99 Å.", "No site between the atoms was calculated. Each cell was relaxed again after the Sn had been pushed 0.3 Å off its place, so that no symmetry could hold it. That gained no more than 0.02 eV. A lower form may still have been missed. Zero-point motion and the entropy of vibrations are left out."]}, "run_times": {"this_property": ["Choice of a supercell: 3 s on 16 vCPUs (AMD EPYC).", "r²SCAN single point (9 atoms, 1,000 k-points): 62 s on 16 vCPUs (Intel Xeon).", "r²SCAN single point, 8 runs: from 43 s (9 atoms, 1,000 k-points) to 3.1 min (72 atoms, 5×5×5 k-mesh) on 16 vCPUs (Intel Xeon), summing to 16 min.", "r²SCAN relaxation in a fixed cell, 9 runs (72 atoms, 16 k-points): from 28 s (3 steps) to 3.6 min (5 steps) on 16 vCPUs (Intel Xeon), summing to 16 min.", "Together these used 8.8 vCPU-hours.", "Its runs, timed or not, include those on the perfect crystal, but not any shared ones behind its elements' energies and its competing phases."]}}